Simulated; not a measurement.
{"formula": "Ga2Te2IBr", "space_group": "Cm", "property": "effective masses", "method": {"name": "r²SCAN+rVV10 without spin–orbit coupling or phonons, as the bare bands' conductivity masses, averaged over each edge's carriers at 300 K", "program": "The DFT code and BoltzTraP2 26.3.1", "known_error": "In our tests against HSE06 with spin–orbit coupling, r²SCAN's mean masses were 8% off for the electrons of 12 semiconductors and 13% off for the holes of nine, which were mostly too light."}, "notes": ["A carrier's mass is the harmonic mean over directions.", "The distance to the next band is the least at one k-point, among the states within 0.1 eV of the edge.", "Spin–orbit coupling on its heavy atoms can change the masses markedly.", "Coordinates of k are in the reciprocal axes of the conventional cell.", "The remaining notes are on the crystal's structure and ground state.", "The gap in r²SCAN+rVV10 is typically 20 to 30% too narrow, by our tests.", "With spin–orbit coupling a gap in r²SCAN+rVV10 is usually too narrow, so it needn't be nearer the real one than the gap without."], "caution": "The crystal's structure or ground state is in some doubt; see the notes after the results.", "structure": {"cell": {"a": 15.564, "b": 4.091, "c": 6.696, "beta": 95.21}, "sites": [["Ga", "2a", 0, 0, 0], ["Ga", "2a", 0.3353, 0, 0.0834], ["Te", "2a", 0.499, 0, 0.2522], ["Te", "2a", 0.8365, 0, 0.8306], ["I", "2a", 0.2252, 0, 0.3345], ["Br", "2a", 0.1019, 0, 0.7696]], "relaxed_in": "r²SCAN+rVV10", "starting_structure": "a calculated one from the Open Quantum Materials Database"}, "values": {"electron_mass_mₑ": 0.38, "electron_masses_by_direction_mₑ": {"along b": 0.16, "at 19° from c": 0.75, "at 19° from the normal to the bc plane": 3.6}, "electron_density_of_states_mass_mₑ": 1.0, "effective_density_of_conduction_states_at_300_K_per_cm3": 2.5e+19, "conduction_bottom_at": "near k = (0.29, 0, −0.44)", "distance_to_the_next_conduction_band_eV": 1.86, "hole_mass_mₑ": 1.0, "hole_masses_by_direction_mₑ": {"along b": 0.55, "at 20° from [101]": 1.4, "at 23° from [10−1]": 2.3}, "hole_density_of_states_mass_mₑ": 1.4, "effective_density_of_valence_states_at_300_K_per_cm3": 4.1e+19, "valence_top_at": "Γ", "distance_to_the_next_valence_band_eV": 0.03}, "ground_state": {"method": "r²SCAN+rVV10", "program": "dft", "energy_above_hull_meV_per_atom": 46, "magnetic_order": "none"}, "notes_on_the_results": {"notes": ["The remaining notes are on the crystal's structure and ground state.", "The crystal's relaxation moved far from the starting structure."]}, "run_times": {"this_property": ["r²SCAN+rVV10 single point with band energies, 3 runs (6 atoms, 48 k-points): from 11 s (bands at 1 k-point) to 37 s (bands at 69 k-points) on 4 vCPUs (Intel Xeon), summing to 68 s.", "r²SCAN+rVV10 single point with band energies, 4 runs (6 atoms, 48 k-points): from 11 s (bands at 257 k-points) to 25 s (bands at 192 k-points) on 16 vCPUs (Intel Xeon), summing to 64 s.", "BoltzTraP2, band interpolation and Boltzmann transport (6 atoms, 3 bands, 541 irreducible k-points): 23 s on 4 vCPUs (AMD EPYC).", "Together these used 23 vCPU-minutes."]}}